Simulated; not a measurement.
{"formula": "In3AlN4", "space_group": "Cm", "property": "surface energy and band edges", "of": {"face": "(0 0 1)", "terminations": ["In, with N at 0.51 Å and N at 1.17 Å beneath it as cut", "In, with N at 1.32 Å beneath it as cut"]}, "method": {"name": "r²SCAN on a slab, with HSE06 for the band edges that are marked so", "program": "dft", "known_error": "We haven't tested such a face's values against measurement."}, "notes": ["The surface stress is rough: in our test on one face of a metal, it went from 0.8 to 1.9 N/m with the mesh and the thickness.", "The cut breaks 13.9 In–N (2.12 to 2.22 Å) bonds per nm², for the two new faces together.", "The slab's two sides differ, so its energy and stress are their means, and any pair of numbers is in the order of the terminations.", "The slab is bare and stoichiometric. A learned potential (PET-OMat) chose its cut and starting positions, from which r²SCAN relaxed it, with its middle held. A reconstruction may have been missed."], "caution": "Some of these results are doubtful; see the notes after them.", "values": {"mean_surface_energy_J_per_m2": 2.14, "ionisation_energy_eV": null, "electron_affinity_eV": null, "mean_tensile_surface_stress_averaged_over_directions_N_per_m": 1.1, "outer_atoms_move_out_from_slab_middle_A": [{"In": -0.26}, {"In": -0.49}]}, "structure": {"cell": {"a": 12.596, "b": 3.421, "c": 5.952, "beta": 117.86}, "sites": [["In", "2a", 0, 0, 0], ["In", "2a", 0.2424, 0, 0.9055], ["In", "2a", 0.4867, 0, 0.4897], ["Al", "2a", 0.7442, 0, 0.4169], ["N", "2a", 0.1964, 0, 0.2227], ["N", "2a", 0.4326, 0, 0.0973], ["N", "2a", 0.6818, 0, 0.6555], ["N", "2a", 0.9157, 0, 0.5901]], "relaxed_in": "r²SCAN", "starting_structure": "an ordered model of a disordered alloy, made by putting other elements into a structure from the Materials Project or the Crystallography Open Database and relaxing it with the learned potential PET-OMat", "slab": {"atoms": 32, "thickness_A": 21.0, "surface_cell": {"a": 3.42, "b": 6.53, "gamma": 74.8}}}, "ground_state": {"method": "r²SCAN", "program": "dft", "energy_above_hull_meV_per_atom": 69, "magnetic_order": "none"}, "notes_on_the_results": {"notes": ["Once relaxed, the slab seems to have an electric field inside, which tilts its levels from one face to the other. So its levels are unreliable, and aren't given as values.", "Relaxing moves In atoms by up to 1.2 Å, so the values are of a face that has rearranged, and may no longer end as it was cut.", "The slab has no gap, because its faces have states of their own or charge passes between them. Moments or a larger reconstruction could open a gap and lower the energy.", "The surface stress isn't converged with thickness: a thinner slab gives 0.8 N/m.", "Another cut of this face gives 2.1 J/m², as the mean of its two sides.", "The remaining notes are on the crystal's structure and ground state.", "At its size, the gap in r²SCAN is typically 20 to 40% too narrow, by our tests, and can be under half the real one."]}, "run_times": {"this_property": ["The learned potential PET-OMat, first guess at the structure, which DFT may not use (8 atoms): 9 s on 4 vCPUs (AMD EPYC).", "The learned potential PET-OMat, screening and relaxations of candidate slabs, 5 runs (at most 128 atoms): from 29 s (1 face) to 4.2 min (14 faces) on 16 vCPUs, summing to 7.6 min.", "r²SCAN relaxation in a fixed cell, 11 runs (cell with vacuum): from 21 s (24 atoms, 28 k-points, 4 steps) to 5.2 min (64 atoms, 36 k-points, 12 steps) on 16 vCPUs (AMD EPYC), summing to 13 min.", "r²SCAN single point, 25 runs: from 12 s (16 atoms, 175 k-points) to 3.2 min (64 atoms, 72 k-points, cell with vacuum) on 16 vCPUs (AMD EPYC), summing to 27 min.", "r²SCAN single point, 4 runs (8 atoms): from 18 s to 20 s (both of those: 315 k-points) on 4 vCPUs (AMD EPYC), summing to 76 s.", "r²SCAN single point with band energies (72 atoms, 15 k-points, bands at 22 k-points, cell with vacuum): 81 s on 16 vCPUs (AMD EPYC).", "r²SCAN single point with band energies, 2 runs (8 atoms, bands at 1 k-point): 9 s (135 k-points) and 12 s (225 k-points) on 4 vCPUs (AMD EPYC).", "HSE06 single point (8 atoms, 135 k-points): 15 s on 16 vCPUs (Intel Xeon).", "HSE06 single point, 4 runs (cell with vacuum): from 6.7 min (48 atoms, 6 k-points) to 36 min (48 atoms, 12 k-points) on 16 vCPUs (AMD EPYC), summing to 64 min.", "Together these used 30 vCPU-hours.", "These runs were for 5 cuts of its faces together."]}}